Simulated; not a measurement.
{"formula": "NiRh2Se4", "space_group": "C2/m", "property": "orbital make-up of the electronic states", "method": {"name": "r²SCAN, with Löwdin's projections of the states", "program": "our DFT code", "known_error": "In our tests on 61 crystals, our DFT code and VASP agreed within 0.05 eV on a centre and 1 point on a share nine times in ten, but another choice of orbitals often changes a share by 10 to 60% of itself, and typically moves a centre by 0.1 eV, or by 0.3 for an early metal's d and 0.7 for a metal's p."}, "notes": ["Our DFT code projects the states on free atoms' orbitals, made orthogonal by Löwdin's method, and our own script averages over energy, so counts and shares are approximate.", "A shell's centre is the mean energy of the middle 80% of its filled states, over all its element's atoms, and its marks are the means around their 10% and 90% points. Its count includes its share of the bonds, so a formally empty shell has one too.", "Energies are from the Fermi level, and states are counted down to −12 eV, or −17 for Se 4p. A shell may have gaps between its marks, so its centre is a mean and needn't be a level. Weight in a distant band can pull a mark far out, and the centre too.", "Densities of states are of both spins, and are converged to about 5%, except beside narrow peaks and in dips. Those at the Fermi level are averaged over about 0.1 eV, so beside a steep edge they take in its tail.", "The rest of the states lies in shells that aren't named, such as most elements' outer s, or in no orbital, as between the atoms. Most metals' empty p shells aren't projected on, so their neighbours' counts and shares take in part of that weight.", "These states are calculated without spin–orbit coupling, which would split Se 4p.", "The remaining notes are on the crystal's structure and ground state.", "A real form can lie above another if it is made at high pressure or temperature. DFT can also misrank two forms, as r²SCAN puts rutile above anatase, and hcp Co above bcc.", "Without a U, r²SCAN can turn an insulating sulfide or selenide with moments into a metal, as r²SCAN did GaV₄S₈ in our tests, though most such metals had no gap in HSE06 either.", "r²SCAN can give a metal moments that are too large, or that the real one lacks, and can choose the wrong order."], "caution": "The crystal's structure or ground state is in some doubt; see the notes after the results.", "structure": {"cell": {"a": 12.594, "b": 3.683, "c": 6.402, "beta": 119.86}, "sites": [["Ni", "2a", 0, 0, 0], ["Rh", "4i", 0.2603, 0, 0.2732], ["Se", "4i", 0.1263, 0, 0.4543], ["Se", "4i", 0.3699, 0, 0.0309]], "relaxed_in": "r²SCAN", "starting_structure": "a measured one from the Crystallography Open Database"}, "values": {"filled_shells": {"Ni 3d": {"electrons_per_atom": 8.6, "centre_eV": -2.54, "lower_mark_eV": -4.5, "upper_mark_eV": -1.1}, "Rh 4d": {"electrons_per_atom": 8.0, "centre_eV": -2.8, "lower_mark_eV": -5.3, "upper_mark_eV": -1.0}, "Se 4p": {"electrons_per_atom": 4.4, "centre_eV": -3.96, "lower_mark_eV": -6.2, "upper_mark_eV": -1.0}}, "states_at_the_fermi_level_per_eV_per_atom": 0.31, "mean_states_per_eV_per_atom_in_ranges_from_the_fermi_level": {"−1.5 to 0 eV": 0.8, "−0.3 to 0 eV": 0.29, "0 to 0.3 eV": 0.26, "0 to 1.5 eV": 0.43}, "shares_at_the_fermi_level_percent": {"Se 4p": 48, "Rh 4d": 26, "Ni 3d": 22, "the rest": 4}, "states_at_the_fermi_level_per_eV_per_atom_of_its_element": {"Ni 3d": 0.47, "Rh 4d": 0.29, "Se 4p": 0.26}}, "ground_state": {"method": "r²SCAN", "program": "our DFT code", "energy_above_hull_meV_per_atom": 49, "magnetic_order": "antiferromagnetic"}, "notes_on_the_results": {"notes": ["Within 1.5 eV of the Fermi level the density of states, per eV and atom and averaged over about 0.1 eV, is highest (1.24) at −1.25 eV. Within 1.5 eV of the Fermi level it is lowest (0.21) at +0.25 eV.", "The remaining notes are on the crystal's structure and ground state.", "The crystal lies 49 meV per atom above another structure of this formula, one built by analogy with a form of NiRh₂S₄, in space group Fd-3m.", "A non-collinear magnetic order, of which none was calculated, is likely to be lower."]}, "run_times": {"this_property": ["Our DFT code, r²SCAN single point with density of states (14 atoms, 240 k-points, 1,080-point k-mesh for the density of states, spin-polarised): 2.3 min on 16 vCPUs (AMD EPYC)."]}}